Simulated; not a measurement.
{"formula": "CaMnP2O7", "space_group": "P2_1/c", "property": "magnetic ground state among collinear orders", "method": {"name": "r²SCAN+U (U = 1.7 eV on Mn)", "program": "dft", "known_error": "On oxides and halides with a U in our tests, it told rightly whether a magnet has a net moment or is an antiferromagnet in 158 of 184, missed measured ordered moments by 0.3 μB on average, and gave an order to 10 of 11 that really have none. Its competing phases and elements may have used any of our builds. Put on one zero, their energies agreed within 0.13 meV per atom in nine of ten, but about one magnetic run in fifty ended in another state."}, "notes": ["The moments are spins alone, and a site's is that within a sphere whose radius is about 0.4 of its atom's shortest bond.", "A label such as O7 counts that element's sites, in the structure's order.", "In our tests on oxides of divalent Mn or Ni, the gap in r²SCAN with a U was mostly too narrow, by up to 1.8 eV."], "caution": "Some of these results are doubtful; see the notes after them.", "structure": {"cell": {"a": 7.376, "b": 8.848, "c": 9.165, "beta": 116.42}, "sites": [["Ca", "4e", 0.2397, 0.0552, 0.3835], ["Mn", "4e", 0.2615, 0.0608, 0.8776], ["P", "4e", 0.0325, 0.7497, 0.4692], ["P", "4e", 0.4616, 0.7378, 0.2718], ["O", "4e", 0.0125, 0.1078, 0.635], ["O", "4e", 0.0486, 0.6083, 0.3818], ["O", "4e", 0.1102, 0.2329, 0.9533], ["O", "4e", 0.2499, 0.7108, 0.1149], ["O", "4e", 0.3854, 0.2443, 0.2968], ["O", "4e", 0.4568, 0.6178, 0.8596], ["O", "4e", 0.4839, 0.5973, 0.3758]], "relaxed_in": "r²SCAN+U (U = 1.7 eV on Mn)", "starting_structure": "a calculated one from the Alexandria database"}, "values": {"magnetic_order": "antiferromagnetic", "kind_of_order_is_decided_in_this_method": true, "net_moment_μB_per_formula_unit": 0.0, "site_moments_μB": {"Mn": [4.29, -4.29], "O7": [0.03, -0.03]}, "list_of_orders": [{"order": "spins opposed in none of the Mn–Mn pairs at 3.40 Å, all at 5.36 Å and none at 5.65 Å", "energy_meV_per_magnetic_atom": -1.6}, {"order": "the ground state's order (spins opposed in none of the Mn–Mn pairs at 3.40 Å, none at 5.36 Å and all at 5.65 Å)", "energy_meV_per_magnetic_atom": -1.4}, {"order": "spins opposed in none of the Mn–Mn pairs at 3.40 Å, all at 5.36 Å and half at 5.65 Å", "energy_meV_per_magnetic_atom": -0.9}, {"order": "spins opposed in none of the Mn–Mn pairs at 3.40 Å, none at 5.36 Å and half at 5.65 Å", "energy_meV_per_magnetic_atom": -0.7}, {"order": "parallel spins", "energy_meV_per_magnetic_atom": 0}, {"order": "spins opposed in all of the Mn–Mn pairs at 3.40 Å, all at 5.36 Å and none at 5.65 Å", "energy_meV_per_magnetic_atom": 0.1}]}, "ground_state": {"method": "r²SCAN+U", "program": "dft", "energy_above_hull_meV_per_atom": 18}, "notes_on_the_results": {"notes": ["By their coarse meshes of k-points, the list's energies can be several meV off.", "The crystal lies 18 meV per atom above another structure of this formula, a measured one (COD 4030862) in space group P-1.", "Spins are parallel out to 5.36 Å, and opposed in all of the Mn–Mn pairs at 5.65 Å and in all at 5.68 Å. The spins form alternating (1 1 −2) layers, 2.0 Å apart.", "This is the lowest state found from 13 collinear starts. The list's distances and energies, per Mn, are from rougher runs with fewer k-points, on the structure relaxed from parallel spins. With the full k-points, and relaxed only where that promised a gain, this state lies 1.4 meV per Mn below parallel spins. Relaxing this order promised next to no gain, so its structure is the one to which the parallel start relaxed. The order that is lowest in the list has no final run to set against this one, so the pattern of the opposed spins is in doubt. The list leaves out further states, from −0.2 up."]}}